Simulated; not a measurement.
{"formula": "Bi4Te3Se3", "space_group": "Cm", "property": "one free layer's structure and bands, and the energy to peel it off the crystal", "method": {"name": "r²SCAN+rVV10, with HSE06 for the gap that is marked so", "program": "dft", "known_error": "In our tests its exfoliation energies lay within the wide scatter of measurements for three crystals and 35% under the one measurement for a fourth, the gaps of 11 monolayers were on average a fifth narrower than tunnelling spectra give on a substrate (which itself narrows them), and the ionisation energies of three dichalcogenides were within 0.15 eV of the usual values on a substrate, so that with the narrow gaps their affinities came out 0.4 to 0.6 eV too large, while wide-gap BN's ionisation energy was 1.5 eV too small. Those tests were all without HSE06."}, "notes": ["X lies along the layer's a, and Y along its b.", "The layer is polar, so its ionisation energies and affinities are for its lower face and then its upper one, by the heights in its structure.", "The layer's other figures leave out spin–orbit coupling.", "The shortest contact between the crystal's layers is Te–Te.", "The layer was relaxed with about 14 Å of vacuum between its images, keeping its symmetry, and wasn't tested for distortions or unstable vibrations. Its cell is converged to about 0.3% by its stress, with any steps made between relaxations in fixed cells.", "The space group and the ground state are the bulk crystal's, as are the sizes of the errors in the later notes, though their warnings about the method hold for the layer too.", "The remaining notes are on the crystal's structure and ground state.", "The ground state's two gaps alone don't show whether spin–orbit coupling has inverted the bands.", "Without spin–orbit coupling, the gap in r²SCAN+rVV10 of a compound of Pb, Bi or Po can be far wider than the real one, as it is in PbTe and Bi₂Te₃.", "With spin–orbit coupling a gap in r²SCAN+rVV10 is usually too narrow, unless the bands are inverted, so it needn't be nearer the real one than the gap without."], "caution": "Some of these results are doubtful; see the notes after them.", "values": {"exfoliation_energy_meV_per_Å2": 18.1, "exfoliation_energy_meV_per_atom": 57, "layer_band_gap_eV": 1.12, "layer_gap_is_direct": false, "layer_least_direct_gap_eV": 1.43, "layer_valence_top_at": "a point 0.2 of the way from Γ to X", "layer_conduction_bottom_at": "Γ", "layer_band_gap_hse06_eV": 1.32, "layer_band_gap_with_spin_orbit_eV": 0.43, "layer_ionisation_energy_eV": [5.63, 5.86], "layer_electron_affinity_eV": [4.51, 4.73], "layer_step_in_vacuum_level_eV": 0.23, "layer_magnetic_order": "none", "layer_thickness_between_outermost_nuclei_Å": 7.32, "layer_strain_when_freed_percent": -0.4, "layer_spacing_in_the_crystal_Å": 10.2, "shortest_contact_between_layers_Å": 3.83}, "structure": {"free_layer": {"layer_group_in_its_standard_setting": "pm11", "cell": {"a": 4.248, "b": 7.352, "gamma": 90.0}, "columns": ["element", "x", "y", "height_Å"], "atoms": [["Bi", 0.5, 0.5817, -1.879], ["Bi", 0.0, 0.0807, -1.877], ["Bi", 0.5, 0.9185, 1.873], ["Bi", 0.0, 0.4099, 1.902], ["Te", 0.5, 0.9143, -3.66], ["Te", 0.0, 0.415, -3.653], ["Te", 0.5, 0.5803, 3.66], ["Se", 0.5, 0.2474, -0.014], ["Se", 0.0, 0.7485, 0.015], ["Se", 0.0, 0.0815, 3.385]], "relaxed_in": "r²SCAN+rVV10"}, "bulk_crystal": {"cell": {"a": 20.549, "b": 4.264, "c": 7.378, "beta": 96.98}, "sites": [["Bi", "2a", 0, 0, 0], ["Bi", "2a", 0.1828, 0, 0.3901], ["Bi", "2a", 0.4979, 0, 0.4997], ["Bi", "2a", 0.6821, 0, 0.8997], ["Te", "2a", 0.4124, 0, 0.8071], ["Te", "2a", 0.7687, 0, 0.5904], ["Te", "2a", 0.9117, 0, 0.3011], ["Se", "2a", 0.092, 0, 0.6976], ["Se", "2a", 0.2568, 0, 0.0873], ["Se", "2a", 0.5904, 0, 0.1982]], "relaxed_in": "r²SCAN+rVV10", "starting_structure": "a calculated one from the Alexandria database"}}, "ground_state": {"method": "r²SCAN+rVV10", "program": "dft", "energy_above_hull_meV_per_atom": 1, "magnetic_order": "none"}, "notes_on_the_results": {"notes": ["Where the edges lie is less sure than the gap, since other valleys may come close.", "In HSE06, by the DFT code, at the same positions and without spin–orbit coupling or a dipole correction, the layer's gap is 1.32 eV, indirect by 0.32 eV. The crystal's gap in HSE06 is 0.66 eV.", "In the DFT code's r²SCAN+rVV10, with no dipole correction, the layer's gap is 0.43 eV with spin–orbit coupling and 1.12 eV without. The gaps alone don't show whether it has inverted the bands."]}, "run_times": {"this_property": ["r²SCAN+rVV10 single point, 9 runs (10 atoms, 160 k-points): 10 to 23 s each on 16 vCPUs, summing to 2.3 min.", "r²SCAN+rVV10 single point, 3 runs (10 atoms, cell with vacuum): from 13 s (18 k-points) to 25 s (40 k-points) on 4 vCPUs (AMD EPYC), summing to 53 s.", "r²SCAN+rVV10 relaxation in a fixed cell, 4 runs (10 atoms, 40 k-points, cell with vacuum): from 15 s (6 steps) to 16 s (5 steps) on 16 vCPUs (AMD EPYC), summing to 61 s.", "r²SCAN+rVV10 single point with band energies, 10 runs (10 atoms, 18 k-points, cell with vacuum): from 11 s (bands at 17 k-points) to 26 s (bands at 59 k-points) on 16 vCPUs (AMD EPYC), summing to 3.0 min.", "HSE06 single point with band energies (10 atoms, 18 k-points, bands at 7 k-points, cell with vacuum): 39 s on 32 vCPUs (AMD EPYC).", "HSE06 single point with band energies (10 atoms, 64 k-points, bands at 5 k-points): 47 s on 16 vCPUs (AMD EPYC).", "r²SCAN+rVV10+SOC single point with band energies, 2 runs (10 atoms, 15 k-points, cell with vacuum): 24 s (with a search for the band edges over many further k-points) and 35 s (bands at 14 k-points) on 16 vCPUs (AMD EPYC).", "Together these used 2.6 vCPU-hours."]}}